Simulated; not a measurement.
{"formula": "Ba2ICl3", "space_group": "P-4m2", "property": "relaxed structure and formation energy", "method": {"name": "r²SCAN+rVV10", "program": "dft"}, "notes": ["A learned potential took the relaxation's first steps, and DFT finished it. No distortion of lower symmetry was looked for, except any that an order of spins or orbitals brings, so the crystal may be unstable against one.", "The values with spin–orbit coupling rest on a further run, with no atom moved. All the others leave it out.", "The hull is built from a list of measured and predicted phases of these elements, in the same method. Most of those were relaxed by a learned potential and then loosely by DFT, which in a few left the potential's cell as it was.", "A label such as Cl1 counts that element's sites, in the structure's order.", "The formation energy is relative to bcc Ba, solid I₂ and Cl₂ molecules.", "Our list of phases has no other structure of this formula, so none was compared.", "The gap of a halide in r²SCAN+rVV10 is typically 25 to 35% too narrow, by our tests.", "With spin–orbit coupling a gap in r²SCAN+rVV10 is usually too narrow, so it needn't be nearer the real one than the gap without."], "values": {"formation_energy_eV_per_atom": -2.717, "energy_above_hull_meV_per_atom": 106, "cohesive_energy_eV_per_atom": 4.36, "band_gap_eV": 4.72, "gap_is_direct": true, "least_direct_gap_eV": 4.72, "density_g_per_cm3": 3.9, "volume_Å3_per_atom": 36.07, "magnetic_order": "none", "formation_energy_with_spin_orbit_eV_per_atom": -2.713, "band_gap_with_spin_orbit_eV": 4.54, "least_direct_gap_with_spin_orbit_eV": 4.54, "dimensions_of_bonding": 3, "is_polar": false, "nearest_neighbours_Å": {"Ba–Cl": 3.19, "Ba–I": 3.37}, "neighbours": {"Ba": "6 Cl (4 at 3.19 and 2 at 3.37 Å) and 2 I at 3.37 Å [BaCl₆I₂ cube]", "I": "4 Ba at 3.37 Å", "Cl1": "4 Ba at 3.37 Å", "Cl2": "4 Ba at 3.19 Å", "Cl3": "4 Ba at 3.19 Å"}, "lowest_mixture_of_other_formulas": [{"formula": "BaCl2", "space_group": "Pnma", "share_of_atoms": 0.5, "formation_energy_eV_per_atom": -3.03, "structure_is_from": "the Materials Project"}, {"formula": "BaICl", "space_group": "Pnma", "share_of_atoms": 0.5, "formation_energy_eV_per_atom": -2.617, "structure_is_by_analogy": true}], "energy_above_that_mixture_meV_per_atom": 106}, "structure": {"cell": {"a": 5.344, "c": 7.579}, "sites": [["Ba", "2g", 0, 0.5, 0.2703], ["I", "1a", 0, 0, 0], ["Cl", "1b", 0.5, 0.5, 0], ["Cl", "1c", 0.5, 0.5, 0.5], ["Cl", "1d", 0, 0, 0.5]], "relaxed_in": "r²SCAN+rVV10", "before_relaxation": {"source": "a calculated one from the Open Quantum Materials Database", "space_group": "P-4m2", "cell": {"a": 5.401, "c": 7.676}, "sites": [["Ba", "2g", 0, 0.5, 0.2699], ["I", "1a", 0, 0, 0], ["Cl", "1b", 0.5, 0.5, 0], ["Cl", "1c", 0.5, 0.5, 0.5], ["Cl", "1d", 0, 0, 0.5]]}}, "notes_on_the_results": {"notes": ["Through its 2 I and 6 Cl, Ba shares edges with 12 Ba.", "No moments survive from a start with parallel spins.", "The band gap is direct, at M. The conduction bands are as low at Γ, to within 0.01 eV."], "on_the_method": {"known_error": "On compounds with a large volume per atom in our tests, it missed measured formation enthalpies by 0.06 eV per atom and volumes by 1.7% on average. Its competing phases and elements may have used any of our builds. Put on one zero, their energies agreed within 0.13 meV per atom in nine of ten, but about one magnetic run in fifty ended in another state."}}, "run_times": {"relaxation_and_ground_state": ["The learned potential PET-MAD, first guess at the structure, which DFT may not use (6 atoms): 16 s on 4 vCPUs (AMD EPYC).", "r²SCAN+rVV10 single point, 2 runs (6 atoms, 36 k-points): 7 s and 12 s (spin-polarised) on 4 vCPUs (Intel Xeon).", "r²SCAN+rVV10 relaxation (6 atoms, 36 k-points, 6 steps): 15 s on 4 vCPUs (Intel Xeon).", "r²SCAN+rVV10 relaxation (6 atoms, 245 k-points, 2 steps): 4 s on 16 vCPUs (AMD EPYC).", "r²SCAN+rVV10 single point with band energies, 2 runs (6 atoms, 36 k-points): 7 s (bands at 6 k-points) and 15 s (bands at 40 k-points) on 4 vCPUs (Intel Xeon).", "r²SCAN+rVV10+SOC single point with band energies (6 atoms, 36 k-points, bands at 9 k-points): 19 s on 4 vCPUs (Intel Xeon).", "r²SCAN+rVV10+SOC single point with band energies (6 atoms, 36 k-points, with a search for the band edges over many further k-points): 9 s on 16 vCPUs (Intel Xeon).", "Together these used 9.5 vCPU-minutes."]}}